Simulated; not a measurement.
{"formula": "NbV3Ga2C2", "space_group": "P3m1", "property": "optical response and colour of a metal", "method": {"name": "r²SCAN", "program": "dft", "known_error": "In our tests on 21 metals, its reflectance near 633 nm missed the measured one by 4 percentage points in the median, but by 19 to 28 in copper, TiN and AuAl₂, and in an earlier test by 38 in VN."}, "notes": ["The spectrum is that of independent particles, without local fields or spin–orbit coupling. The free electrons' damping isn't calculated, but taken as 0.1 eV. The transitions between bands are smeared by 0.1 eV, and their lifetimes, which would smooth peaks and dips, are left out.", "A reflectance is a flat surface's at normal incidence, and the colour is that of its mirror reflection in daylight. They and ε are means over polarisations. The film is free-standing and has that mean ε, and the sunlight is AM1.5G. The sphere is far smaller than the wavelength, and a value for a range is a mean over photon energy.", "The lowest plasmon is taken as the first energy at which ε₁ rises through zero with an ε₂ under 2, or under 5 if that zero is sharp. The strongest peak of energy loss can lie far higher. Over 8 eV ε₁ often grazes zero, so the plasmon can be many eV wide, and another zero could have counted. Its energy hasn't been tested against measurement."], "structure": {"cell": {"a": 2.98, "c": 12.989}, "sites": [["Nb", "1a", 0, 0, 0], ["V", "1a", 0, 0, 0.3328], ["V", "1b", "1/3", "2/3", 0.4974], ["V", "1b", "1/3", "2/3", 0.8174], ["Ga", "1a", 0, 0, 0.6574], ["Ga", "1b", "1/3", "2/3", 0.1728], ["C", "1c", "2/3", "1/3", 0.415], ["C", "1c", "2/3", "1/3", 0.8975]], "relaxed_in": "r²SCAN", "starting_structure": "a calculated one from the Open Quantum Materials Database"}, "values": {"unscreened_plasma_energy_of_free_electrons_eV": 3.84, "least_unscreened_plasma_energy_over_polarisations_eV": 2.41, "polarisation_of_plasmon_and_onset": "across c", "lowest_plasmon_eV": 18.59, "interband_onset_eV": null, "reflectance_percent": {"450 nm": 53, "550 nm": 50, "633 nm": 50, "650 nm": 50}, "permittivity_at_633_nm": {"ε1": 8.6, "ε2": 21}, "interband_ε2": {"0.5 eV": 32, "0.75 eV": 32, "1 eV": 30, "1.25 eV": 21, "1.5 eV": 18, "2 eV": 20, "3 eV": 18, "5 eV": 15}, "colour_CIELAB": {"L*": 76, "a*": 0, "b*": -2, "C*": 2}, "sunlight_absorbed_by_an_opaque_piece_percent": 47, "daylight_through_a_10_nm_film_percent": 21, "width_of_hyperbolic_range_eV": 0.0, "absorption_of_a_small_sphere_in_water_um2_per_um3": {"400 to 700 nm": 11, "700 to 1350 nm": 5.5}, "mean_interband_ε2_from_800_to_2500_nm": 26}, "ground_state": {"method": "r²SCAN", "program": "dft", "energy_above_hull_meV_per_atom": 26, "magnetic_order": "none"}, "notes_on_the_results": {"notes": ["The free electrons' plasma energy is 3.84 eV (4.4 across c and 2.4 along c). The plasmon is given for light polarised across c, where the crystal conducts best. That polarisation's ε₁ first rises through zero at 1.29 eV, but with an ε₂ of 21 that is too damped to count as a plasmon. The lowest zero that is sharp, or has little loss, is the plasmon at 18.59 eV.", "Up to 8 eV, the mean ε₂ of the transitions between bands has a local peak of 16 at 5.4 eV. For light polarised across c, the ε₂ of the transitions between bands is already over 1 at 0.3 eV, the lowest energy that is looked at, so no onset is given. A clear window, in which it stays under 1 just above the plasmon, is looked for only where the plasmon lies under 5 eV.", "At 633 nm, depending on the polarisation, it reflects 48% across c and 52% along c, a contrast of 4 points.", "The absorption of a small sphere of it in water has no strong, clear peak between 0.5 and 5 eV, but rises to 31 μm² per μm³ by 5 eV. The sphere's plasmon needs ε₁ near −3.5 and a small ε₂.", "From 0.55 eV to 1.28 eV, ε₁ is negative for one polarisation and positive for another, and that is the widest of several such stretches. But to count as hyperbolic it has to be larger in size than ε₂ in both, and no such range is 0.05 eV wide. Within that stretch it comes nearest at 0.65 eV, where ε is −14 + 38i across c and 10 + 27i along c."]}, "run_times": {"this_property": ["r²SCAN single point with independent-particle optics (8 atoms, 900 k-points, 97 bands, k·p interpolation between the k-points): 88 s on 4 vCPUs (AMD EPYC)."]}}